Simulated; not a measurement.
{"film": "amorphous InGaZnO₄ of low density (5.53 g/cm³)", "defect": "one added H", "method": "Plane-wave PAW DFT in VASP 6.6.1, with the potentials In_d, Ga_d_GW, Zn, O and H, at 450 eV, in a periodic amorphous cell of about 72 metal atoms, made self-consistent at the one k-point (¼, ¼, ¼). Each run begins with a rough one in PBEsol, which in a charged cell gives a BRMIX warning, as it starts from neutral atoms. Every run is a single point at a structure that r²SCAN relaxed in our DFT code, in a cell that a learned potential had quenched. A defect's structure is a minimum from a search about one site. It needn't be the lowest there, nor its charge the stable one. The cell has one defect for about 100 O, and a uniform background cancels any charge. Its O are matched to the perfect film's by the least movement, which also names any vacant site, and a distance from the defect is from the nearest of that site and its H. r²SCAN and LAK are meta-GGAs, and HSE06 is a screened hybrid. A quadrupole coupling, as NMR sees it, is C_Q = eQV_zz/h, where V_zz is the largest principal value in size of the electric field gradient at the nucleus, with the atoms at rest and no spin. η is that tensor's asymmetry, from 0 to 1, and near 1 the sign of C_Q means little. Q is 2.85783 for ²H, −25.58 for ¹⁷O, 772 for ¹¹⁵In, 107 for ⁷¹Ga and 122 for ⁶⁷Zn, in mb (Pyykkö, Mol. Phys. 116, 1328, 2018), the last good to 8%. The cores are frozen, so their polarisation is left out. The atoms described are any H, any hydroxyl's O, the nearest metal to any H on metal and, where electrons are trapped, the nearby metal or pair of metals whose spheres gain most s electrons in r²SCAN. Beside an H, those must also match the metals that hold the electrons in our DFT code. If that leaves no O or no metal, the most changed one is added, which is that within 4 Å whose 1s level the defect moves most, up or down. In, Ga and Zn count as bonded to O within 2.65, 2.35 and 2.5 Å, and to H within 2.45, 2.2 and 2.25, and H to O within 1.3.", "film's_making": "The film is modelled by 8 cubic, periodic and stoichiometric cells of 168 atoms, with no surface and no hydrogen of their own. A learned potential cooled each from a melt, at 10 K/ps from 1,900 to 700 K, in a swollen box that it then released, which left it less dense, with wider voids. r²SCAN relaxed the cells to zero pressure, though a cube keeps a shear stress of about 1 GPa, and aged them: it put a vacancy (neutral, and +2) or a proton at each O, or a hydride beside each metal atom, relaxed, undid that and relaxed again, and kept any form that was over 0.04 eV lower with no O–O or metal–metal bond. A wider search can still find lower ones. A sputtered or ALD film isn't made so, and its structure may differ.", "known_errors": "Against PySCF's r²SCAN with all electrons in 11 small molecules, the gradients at In, Ga and Zn were on average 10 to 12% too small with the usual potentials, and 2 to 4% with semicore ones, which free the next s and p shells. With either they were about 4% too small at O, and 3% too large at H. In four cells of amorphous InGaZnO₄, semicore potentials raised In's by 10%, Ga's by 9% and Zn's by 4%. No value here is corrected for that. In five defects' cells with the usual potentials, a cutoff of 600 eV or four k-points moved an element's in r²SCAN by under 1% on average. No larger cell was tried, and no second code has repeated a film.", "lab_check": "Against seven measured couplings of Zn, Ga and O in crystalline oxides and hydroxides, r²SCAN's median miss was 20%, which misses our bar of 15%, LAK's 20% and HSE06's 18%. r²SCAN's were 20 to 26% too small at three Ga, 43% at the one Zn, and up to 17% too large at three O. With semicore potentials, which we tried afterwards, its median miss was 18%. We found none at In or H, or in a film.", "series": "Quadrupole couplings: added H atoms in amorphous InGaZnO₄ of low density (5.53 g/cm³)", "cell": {"name": "cell 2, site 166", "atoms_with_no_defect": "In24 Ga24 Zn24 O96", "side_Å": 12.94, "film's_density_g/cm³": 5.53}, "charge": "−1", "hydrogen_is": "a hydroxyl", "atoms_within_4_Å_of_the_defect_or_described_below,_by_their_numbers_in_this_cell,_xyz_in_Å": "H 168: 0.00 0.00 0.00; O 104: 0.74 -0.26 -0.56; O 91: -1.50 -0.60 1.60; O 166: -1.05 1.93 -0.77; Zn 65: -0.08 -0.91 -2.23; Ga 38: 0.13 -1.68 1.79; O 73: 1.41 -0.41 2.06; In 13: 1.65 1.57 -1.14; In 2: -2.46 1.15 0.63; O 162: -1.23 -2.35 -1.19; Ga 32: 0.09 -3.21 -0.14; In 11: -2.72 -2.00 0.20; O 83: 1.36 0.79 -3.03; O 121: -1.60 0.04 -3.03; Zn 52: 3.20 -0.32 1.20; O 165: -3.46 -0.25 -0.52; Ga 43: -1.68 1.77 -2.52; O 131: 3.46 0.80 -0.40; O 143: -1.67 2.65 1.81; O 89: 1.28 3.53 -0.68; In 0: -0.73 3.83 0.26; Ga 46: 1.94 0.66 3.43", "about_this_form": ["Its H is bonded as at charge +1, and metals nearby trap the two further electrons. Except in Ga-rich films with no In, such forms nearly always lie over their site's form at +1 in HSE06, even with the Fermi level at the conduction edge.", "The film doesn't go back once this defect is undone, so its changes include a lasting rearrangement."], "nuclei": [{"nucleus": "²H of atom 168", "is": "a hydroxyl's H", "neighbours_(and_how_many_O_each_metal_has)": "nearest O at 0.967 and 2.27 Å; its O has Zn at 1.96 Å (5 O), In at 2.12 Å (4 O)", "C_Q_MHz": {"r²SCAN": 0.295, "LAK": 0.295, "HSE06": 0.297}, "η": {"r²SCAN": 0.03, "LAK": 0.03, "HSE06": 0.04}}, {"nucleus": "¹⁷O of atom 104", "is": "a hydroxyl's O", "neighbours_(and_how_many_O_each_metal_has)": "Zn at 1.96 Å (5 O), In at 2.12 Å (4 O); H at 0.967 Å", "from_the_defect_Å": 0.97, "in_the_perfect_film": "Ga at 1.91 Å (5 O), Zn at 1.92 Å (4 O), In at 2.13 Å (5 O)", "moved_from_there_Å": 0.33, "in_the_perfect_film_in_r²SCAN": {"C_Q_MHz": 5.35, "η": 0.45}, "C_Q_MHz": {"r²SCAN": -6.27, "LAK": -6.62, "HSE06": -6.27}, "η": {"r²SCAN": 0.71, "LAK": 0.64, "HSE06": 0.73}}, {"nucleus": "⁷¹Ga of atom 32", "is": "a metal with a share of the trapped electrons", "neighbours": "O at 1.80 and 1.89 Å; nearest metal Ga at 2.46 Å", "from_the_defect_Å": 3.21, "in_the_perfect_film": "O at 1.82, 1.83, 1.88 and 1.94 Å; nearest metal Zn at 2.75 Å", "moved_from_there_Å": 1.43, "s_electrons_gained_in_r²SCAN": 0.2, "in_the_perfect_film_in_r²SCAN": {"C_Q_MHz": 17.7, "η": 0.56}, "C_Q_MHz": {"r²SCAN": 58.6, "LAK": 59.2, "HSE06": 60.4}, "η": {"r²SCAN": 0.79, "LAK": 0.81, "HSE06": 0.82}}, {"nucleus": "⁷¹Ga of atom 38", "is": "a metal with a share of the trapped electrons", "neighbours": "O at 1.81, 1.83 and 1.97 Å; nearest metal Ga at 2.46 Å", "from_the_defect_Å": 2.46, "in_the_perfect_film": "O at 1.91, 1.92, 1.95, 1.97 and 1.99 Å; nearest metal In at 3.09 Å", "moved_from_there_Å": 0.63, "s_electrons_gained_in_r²SCAN": 0.11, "in_the_perfect_film_in_r²SCAN": {"C_Q_MHz": 15.7, "η": 0.46}, "C_Q_MHz": {"r²SCAN": 17.9, "LAK": 18.4, "HSE06": 18.6}, "η": {"r²SCAN": 0.4, "LAK": 0.33, "HSE06": 0.37}}], "other_atoms_within_4_Å": {"columns": "the atom (and its neighbours), its distance from the defect in Å, C_Q in MHz in the perfect film in r²SCAN, the same here in r²SCAN, LAK and HSE06, and η here in r²SCAN", "rows": ["O 91 (In2GaZn) 2.27 -1.98 3.40 3.18 3.52 0.75", "O 166 (In2Ga, was In3Ga) 2.33 2.83 2.62 2.39 2.78 0.89", "Zn 65 (5 O, was 4 O) 2.41 -26.2 -18.0 -18.2 -18.6 0.73", "O 73 (Ga2Zn, was InGa2Zn) 2.53 2.90 5.20 4.82 5.38 0.62", "In 13 (4 O, was 5 O) 2.54 -205 254 253 270 0.94", "In 2 (6 O, was 5 O) 2.79 -209 -279 -278 -294 0.48", "O 162 (InGaZn2, was InGa2) 2.90 4.13 -2.13 1.94 -2.33 0.90", "In 11 (5 O) 3.38 373 262 260 274 0.53", "O 83 (In2Zn2) 3.42 2.84 -2.94 -2.78 -3.12 0.96", "O 121 (InGaZn) 3.42 4.94 -4.90 -4.60 -5.08 0.87", "Zn 52 (4 O) 3.43 22.5 -20.2 -20.4 -21.1 0.21", "O 165 (In3) 3.50 5.08 5.11 4.69 5.36 0.62", "Ga 43 (4 O) 3.51 -12.0 -10.9 -11.0 -11.5 0.52", "O 131 (In2GaZn) 3.58 -2.43 -2.09 -2.00 -2.22 0.94", "O 143 (In3Zn) 3.61 2.55 2.08 1.82 2.30 0.21", "O 89 (In4) 3.82 -2.95 -3.62 -3.46 -3.76 0.14", "In 0 (6 O) 3.91 -188 -205 -203 -216 0.83", "Ga 46 (4 O) 3.99 -20.2 -22.9 -22.9 -24.0 0.42"]}, "run_times": ["r²SCAN ground state, with core levels and field gradients, in VASP, 2 runs (168 to 169 atoms): 671 to 1,280 s each on 16 vCPUs (AMD EPYC, Intel Xeon).", "LAK ground state, with core levels and field gradients, in VASP (169 atoms): 644 s on 16 vCPUs (AMD EPYC).", "HSE06 ground state, with core levels and field gradients, in VASP (169 atoms): 2,891 s on 16 vCPUs (AMD EPYC)."]}